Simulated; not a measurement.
{"formula": "K3BiTe3", "space_group": "P2_13", "property": "relaxed structure and formation energy", "method": {"name": "r²SCAN+rVV10", "program": "dft", "known_error": "On compounds with a large volume per atom in our tests, it missed measured formation enthalpies by 0.06 eV per atom and volumes by 1.7% on average. Its competing phases and elements may have used any of our builds. Put on one zero, their energies agreed within 0.13 meV per atom in nine of ten, but about one magnetic run in fifty ended in another state."}, "notes": ["A learned potential took the relaxation's first steps, and DFT finished it. No distortion of lower symmetry was looked for, except any that an order of spins or orbitals brings, so the crystal may be unstable against one.", "The values with spin–orbit coupling rest on a further run, with no atom moved. All the others leave it out. In our tests on four compounds of Pb, formation energies lay 0.12 eV per atom below measured enthalpies on average without the coupling, and 0.03 below with it.", "The hull is built from a list of measured and predicted phases of these elements, in the same method. Most of those were relaxed by a learned potential and then loosely by DFT, which in a few left the potential's cell as it was.", "Without spin–orbit coupling, which lowers free atoms of Tl, Pb, Bi and Po, the cohesive energy is too high.", "A label such as K1 counts that element's sites, in the structure's order.", "The formation energy is relative to bcc K, rhombohedral Bi and trigonal Te.", "Our list of phases has no other structure of this formula, so none was compared.", "Without spin–orbit coupling, the gap in r²SCAN+rVV10 of a compound of Pb, Bi or Po can be far wider than the real one, as it is in PbTe and Bi₂Te₃.", "With spin–orbit coupling a gap in r²SCAN+rVV10 is usually too narrow, so it needn't be nearer the real one than the gap without."], "caution": "Some of these results are doubtful; see the notes after them.", "values": {"formation_energy_eV_per_atom": -0.947, "energy_above_hull_meV_per_atom": 0, "cohesive_energy_eV_per_atom": 2.78, "band_gap_eV": 1.75, "gap_is_direct": false, "least_direct_gap_eV": 1.78, "density_g_per_cm3": 4.34, "volume_Å3_per_atom": 38.73, "magnetic_order": "none", "formation_energy_with_spin_orbit_eV_per_atom": -0.926, "band_gap_with_spin_orbit_eV": 1.33, "least_direct_gap_with_spin_orbit_eV": 1.4, "dimensions_of_bonding": 3, "is_polar": false, "nearest_neighbours_Å": {"Bi–Te": 2.9, "K–Te": 3.46}, "neighbours": {"K1": "6 Te (3 at 3.62 and 3 at 3.65 Å) [KTe₆ octahedron, angles 84 to 106°]", "K2": "6 Te (3 at 3.48 and 3 at 3.63 Å) [KTe₆ octahedron, angles 76 to 107°]", "K3": "6 Te (3 at 3.46 and 3 at 3.62 Å)", "Bi": "3 Te at 2.90 Å [BiTe₃ trigonal pyramid]", "Te": "1 Bi at 2.90 Å and 6 K at 3.46 to 3.65 Å"}, "shortest_distances_of_other_pairs_Å": {"K–Bi": 3.91, "K–K": 3.93}, "lowest_mixture_of_other_formulas": [{"formula": "K5Te3", "space_group": "I4/m", "share_of_atoms": 0.49, "formation_energy_eV_per_atom": -1.177, "structure_is_from": "the Materials Project"}, {"formula": "KBiTe2", "space_group": "R-3m", "share_of_atoms": 0.49, "formation_energy_eV_per_atom": -0.729, "structure_is_by_analogy": true}, {"formula": "Bi", "share_of_atoms": 0.02}], "energy_above_that_mixture_meV_per_atom": -13}, "measured": ["Measured at an unlisted temperature: a = 10.369 Å (Zeitschrift für Kristallographie 197, 257, 1991; COD 8104501). The relaxed volume is 2.7% smaller. In the measured cell, the relaxed fractional coordinates put every atom within 0.04 Å of its measured place.", "Measured: volume 39.82 Å³/atom (diffraction)."], "structure": {"cell": {"a": 10.274}, "sites": [["K", "4a", 0.0737, 0.0737, 0.0737], ["K", "4a", 0.319, 0.319, 0.319], ["K", "4a", 0.8287, 0.8287, 0.8287], ["Bi", "4a", 0.5385, 0.5385, 0.5385], ["Te", "12b", 0.0014, 0.729, 0.1196]], "relaxed_in": "r²SCAN+rVV10", "before_relaxation": {"source": "a measured one from the Crystallography Open Database", "space_group": "P2_13", "cell": {"a": 10.369}, "sites": [["K", "4a", 0.0745, 0.0745, 0.0745], ["K", "4a", 0.3171, 0.3171, 0.3171], ["K", "4a", 0.8265, 0.8265, 0.8265], ["Bi", "4a", 0.5366, 0.5366, 0.5366], ["Te", "12b", 0.0001, 0.727, 0.1172]]}}, "notes_on_the_results": {"notes": ["The relaxed crystal is itself among the listed phases, one from the Materials Project, and the Materials Project or the COD lists a sample in its space group.", "No moments survive from a start with parallel spins.", "The band gap is indirect, from a point near k = (0.11, 0, 0) to a point near k = (0.44, 0, 0). At their nearest, the two edges' k-points lie 0.20 Å⁻¹ apart. The least direct gap lies at a point near k = (0.17, 0.17, 0.17). Here k is in the reciprocal axes of the conventional cell.", "Its band edges weren't searched for again with spin–orbit coupling, so its gap with that may be too wide."]}, "run_times": {"relaxation_and_ground_state": ["r²SCAN+rVV10 single point, 2 runs (28 atoms): 16 s (2×2×2 k-mesh) and 2.0 min (3×3×3 k-mesh, spin-polarised) on 4 vCPUs.", "r²SCAN+rVV10 relaxation (28 atoms, 3×3×3 k-mesh, 6 steps): 5 s on one H100 GPU.", "r²SCAN+rVV10 relaxation (28 atoms, 54 k-points, 2 steps): 49 s on 4 vCPUs (AMD EPYC 9R45).", "r²SCAN+rVV10 single point with band energies, 4 runs (28 atoms, 3×3×3 k-mesh): from 31 s (bands at 4 k-points) to 2.2 min (bands at 19 k-points) on 4 vCPUs, summing to 5.3 min.", "r²SCAN+rVV10+SOC single point with band energies, 2 runs (28 atoms, 2×2×2 k-mesh, bands at 11 k-points): 60 to 66 s each on 16 vCPUs (AMD EPYC).", "Together these used 67 vCPU-minutes and 5 s of an H100."]}}